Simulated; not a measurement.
{"formula": "CeThTe4", "space_group": "Imm2", "property": "a calculation that gave no result", "of": {"calculation": "relaxation and ground state"}, "method": {"name": "r²SCAN+rVV10", "program": "dft"}, "structure": {"cell": {"a": 4.362, "b": 6.225, "c": 14.567}, "sites": [["Ce", "2a", 0, 0, 0], ["Th", "2a", 0, 0, 0.2749], ["Te", "2b", 0, 0.5, 0.3421], ["Te", "2b", 0, 0.5, 0.9324], ["Te", "4d", 0, 0.2531, 0.641]], "relaxed_in": null, "starting_structure": "a calculated one, made by putting other elements into a structure from the Materials Project or the Crystallography Open Database and relaxing it with the learned potential PET-OMat"}, "notes_on_the_results": {"notes": ["The electrons settled in another state when the bands were calculated."]}, "run_times": {"relaxation_and_ground_state": ["r²SCAN+rVV10 single point, 5 runs (6 atoms, spin-polarised): from 1.9 min (48 k-points) to 2.6 min (240 k-points, light settings) on 4 vCPUs (Intel Xeon), summing to 11 min.", "r²SCAN+rVV10 single point, 8 runs (spin-polarised): from 49 s (12 atoms, 120 k-points, light settings) to 5.8 min (12 atoms, 288 k-points) on 16 vCPUs, summing to 20 min.", "r²SCAN+rVV10 relaxation, 4 runs (spin-polarised): from 2.9 min (6 atoms, 200 k-points, 6 steps) to 8.4 min (12 atoms, 288 k-points, 6 steps) on 16 vCPUs, summing to 21 min.", "r²SCAN+rVV10 relaxation, 2 runs (12 atoms, spin-polarised): 8.4 min (120 k-points, 5 steps) and 40 min (288 k-points, 6 steps) on 32 vCPUs (Intel Xeon).", "r²SCAN+rVV10 single point (6 atoms, 200 k-points, light settings): 16 s on 4 vCPUs (Intel Xeon).", "r²SCAN+rVV10 single point with band energies, 2 runs (12 atoms, 288 k-points, bands at 196 k-points, spin-polarised): 4.7 to 28 min each on 16 vCPUs.", "r²SCAN+rVV10 single point with band energies, 3 runs (12 atoms, 288 k-points, bands at 196 k-points, spin-polarised): 12 to 16 min each on 32 vCPUs (Intel Xeon), summing to 43 min.", "Together these used 69 vCPU-hours."]}}